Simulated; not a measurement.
{"formula": "InSe", "space_group": "R3m", "property": "a dopant's or impurity's charge states, levels and formation energy", "of": {"defect": "interstitial Li"}, "series": ["Guests between the atoms in InSe (R3m)", "Li between the atoms in different crystals"], "results": {"r²SCAN+rVV10": {"method": {"name": "r²SCAN+rVV10 supercell at one k-point, searched from several starting structures in PBEsol, corrected for its size, and set against HSE06's band edges, with the energies of the states that are stable or nearly so from a larger supercell of 128 atoms at four k-points", "program": "VASP 6.6.1 for the supercells and the alignment of the band edges, and our DFT code for the host's permittivities, gap in HSE06 and competing phases, with our own scripts for the search, the relaxations and the size correction", "known_error": "As it's run here, against 10 measured levels of interstitials (all in Si or Ge), this method was 0.08 eV off on average, or 7% of the gap (18% at worst), where guessing mid-gap is 27% off. Any that it didn't find in the gap (2) count as at its edge. That passed our mark. The tests of the method as it's run here weren't blind: the calculation, and our rules for which values count, were refined after results on those cases had been seen, though nothing was fitted to them. Formation energies were checked only for 8 interstitial 3d metals in Si, and were 0.43 eV (16%) from measured ones on average, and mostly too low.", "formation_energies": "They are VASP's, all lowered by 0.01 eV, which is our DFT code's difference from it on single points at a charge of +1, each with its own elements. That is because VASP's PAW files here are lighter."}, "values": {"host_band_gap_in_HSE06_eV": 1.16, "stable_charges": [1, 0], "transition_levels": [{"charges": "+1/0", "rests_on": "a hydrogen-like model with r²SCAN's band mass", "above_valence_band_eV": 1.14, "below_conduction_band_eV": 0.02, "kind": "shallow donor"}], "formation_energy_with_fermi_level_at_valence_band_top_eV": {"+1": -0.48, "0": 0.65}, "formation_energy_with_fermi_level_in_mid_gap_eV": 0.09, "growth_for_these_energies": {"favours_the_defect": "most", "chemical_potentials_from_elements_at_0_K_eV": {"Li": -1.49}, "in_equilibrium_with": ["elemental In", "solid LiInSe₂ from the Materials Project"]}}, "bader_charges": {"method": "Bader's partition of r²SCAN+rVV10's density in our DFT code, on VASP's structures and spins, in units of e. They are usually much smaller than formal charges.", "by_the_cell's_charge": {"+1": {"guest": 0.9, "nearest_neighbours": [{"element": "In", "count": 1, "mean_charge": 0.71, "in_the_perfect_crystal": 0.77}, {"element": "Se", "count": 6, "mean_charge": -0.87, "in_the_perfect_crystal": -0.77}]}}}, "second_code": {"method": "Our DFT code repeated the stable states in r²SCAN+rVV10 as single points on VASP's structures and spins, with its own PAW files and its own energies of the elements. It then searched each for a lower electronic state, with the spin free and the atoms held. The structures, the band edges, any change in a larger supercell and any hydrogen-like estimate are taken from the first calculation, so those aren't checked.", "formation_energy_from_the_elements_in_mid_gap": {"VASP_eV": -1.39, "dft_eV": -1.4, "difference_as_percent": -0.8}, "search_by_charge": {"+1": "It found no state more than 0.05 eV lower."}}}, "HSE06": {"method": {"name": "HSE06 supercell at one k-point, with the atoms relaxed from where r²SCAN+rVV10 left them after a search in PBEsol, and also from where the other hybrid did, and corrected for its size, with r²SCAN+rVV10's changes of energy in a larger supercell of 128 atoms at four k-points", "program": "Our DFT code, after the semilocal runs in VASP 6.6.1, with our own scripts for the search, the relaxations and the size correction", "known_error": "As it's run here, against 9 measured levels of interstitials (all in Si or Ge), this method was 0.13 eV off on average, or 12% of the gap (28% at worst), where guessing mid-gap is 26% off. Any that it didn't find in the gap (2) count as at its edge. That missed our pass mark, since it lacked over a fifth of the levels. It gave no value for 1 more. The tests of the method as it's run here weren't blind: the calculation, and our rules for which values count, were refined after results on those cases had been seen, though nothing was fitted to them."}, "values": {"host_band_gap_eV": 1.15, "stable_charges": [1, 0], "transition_levels": [{"charges": "+1/0", "rests_on": "a hydrogen-like model with r²SCAN's band mass", "above_valence_band_eV": 1.13, "below_conduction_band_eV": 0.02, "kind": "shallow donor"}]}}, "DD-RSH-CAM": {"method": {"name": "DD-RSH-CAM supercell at one k-point, with the atoms relaxed from where r²SCAN+rVV10 left them after a search in PBEsol, and corrected for its size, with r²SCAN+rVV10's changes of energy in a larger supercell of 128 atoms at four k-points", "program": "Our DFT code, after the semilocal runs in VASP 6.6.1, with our own scripts for the search, the relaxations and the size correction", "known_error": "As it's run here, against 9 measured levels of interstitials (all in Si or Ge), this method was 0.23 eV off on average, or 20% of the gap (54% at worst), and mostly too high, where guessing mid-gap is 26% off. Any that it didn't find in the gap (2) count as at its edge. That missed our pass mark, since it lacked over a fifth of the levels. It gave no value for 1 more. The tests of the method as it's run here weren't blind: the calculation, and our rules for which values count, were refined after results on those cases had been seen, though nothing was fitted to them."}, "values": {"host_band_gap_eV": 1.45, "stable_charges": [1, 0], "transition_levels": [{"charges": "+1/0", "rests_on": "a hydrogen-like model with r²SCAN's band mass", "above_valence_band_eV": 1.43, "below_conduction_band_eV": 0.02, "kind": "shallow donor"}]}}}, "agreement": "The functionals r²SCAN+rVV10, HSE06 and DD-RSH-CAM agree that this defect can turn positive (a donor level), and that it is stable at a charge of +1 and 0. A level counts here however deep it is, and needn't dope the crystal. The one level that can be compared is (+1/0): r²SCAN+rVV10, HSE06 and DD-RSH-CAM make it shallow by the same hydrogen-like model, and differ by 1% of the gap. These results aren't independent: the hybrids start from r²SCAN+rVV10's structures and spins, or from each other's, and try no other charge, and r²SCAN+rVV10 takes HSE06's band edges.", "formation_energy_from_the_elements_in_mid_gap": {"about": "The guest comes from its element at 0 K, and any atom that it replaces returns to its own, so no compound limits their chemical potentials. The Fermi level is in the middle of HSE06's gap, and each method has its own lowest charge there. The elements have r²SCAN's structures and magnetic orders in each method, but for weak moments and moves worth under 0.05 eV, and any change that r²SCAN found in a larger supercell is added in each. Unless it's noted otherwise, the r²SCAN and rev-vdW-DF2 values are VASP's, shifted by our DFT code's difference from it on single points in r²SCAN. The HSE06 value comes from the same code and supercells as its levels, with no dispersion forces. The rev-vdW-DF2 value comes from single points in VASP on r²SCAN's structures and spins, at each charge within 0.5 eV of the lowest in r²SCAN. HSE06's and rev-vdW-DF2's formation energies haven't been checked against measurements.", "r²SCAN+rVV10": {"program": "VASP, shifted towards our DFT code", "charge": 1, "energy_eV": -1.4}, "HSE06": {"program": "our DFT code", "charge": 1, "energy_eV": -1.29, "by_charge_with_fermi_level_at_valence_band_top_eV": {"+1": -1.87}}, "rev-vdW-DF2": {"program": "VASP, shifted towards our DFT code", "charge": 1, "energy_eV": -1.3}, "agreement": {"on_the_sign": "they agree", "spread_eV": 0.11, "spread_as_percent_of_the_mean_size": 8}}, "explaining_quantities": {"about": "These are for the first supercell, and the charges that came out stable, except those whose energy is only an estimate. Each functional relaxes from the last one's structure, and stops once it's predicted to gain under 8 meV more (16 in r²SCAN, after its first step), so distances may be a few hundredths of an Å off its own minimum, or still the last one's. One k-point can split bonds that should be equal, by as much as 6% for a soft centre in a narrow gap, and so a splitting of that size doesn't show a real distortion. A guest's move off its site may be false too. Orbitals are Kohn–Sham ones at the supercell's one k-point, which misses the band edges, and count from that functional's own valence-band top with no correction for the cell's charge, so they aren't transition levels. The nearest atoms needn't all be bonded.", "host_band_edges_on_r²SCAN+rVV10's_structure_with_the_mean_potentials_aligned": {"r²SCAN+rVV10": {"valence_band_top_eV": 0.0, "conduction_band_bottom_eV": 0.79}, "HSE06": {"valence_band_top_eV": -0.2, "conduction_band_bottom_eV": 0.96}}, "host_static_permittivity_in_r²SCAN_principal_values": [7.6, 10.7, 10.7], "r²SCAN+rVV10": {"moments_and_shares": "within VASP's atomic spheres", "by_charge": {"+1": {"no_atom_moved_in_this_functional": true, "nearest_atoms_Å": {"Se": [2.72, 2.79, 2.79, 2.79, 2.79, 2.86], "In": [3.15]}, "largest_move_of_a_host_atom_Å": 0.28, "the_cell's_moment_μB": 0, "highest_filled_orbital": {"eV": -0.18, "percent_on_the_guest": 0}, "lowest_empty_orbital": {"eV": 1.58, "percent_on_the_guest": 1}}}}, "HSE06": {"moments_and_shares": "Hirshfeld's and Voronoi's, in our DFT code", "by_charge": {"+1": {"no_atom_moved_in_this_functional": true, "nearest_atoms_Å": {"Se": [2.73, 2.8, 2.81, 2.81, 2.81, 2.88], "In": [3.15]}, "largest_move_of_a_host_atom_Å": 0.28, "the_cell's_moment_μB": 0, "highest_filled_orbital": {"eV": -0.19, "percent_on_the_guest": 0}, "lowest_empty_orbital": {"eV": 1.99, "percent_on_the_guest": 2}}}}, "DD-RSH-CAM": {"moments_and_shares": "Hirshfeld's and Voronoi's, in our DFT code", "by_charge": {"+1": {"no_atom_moved_in_this_functional": true, "nearest_atoms_Å": {"Se": [2.73, 2.8, 2.8, 2.8, 2.8, 2.87], "In": [3.14]}, "largest_move_of_a_host_atom_Å": 0.28, "the_cell's_moment_μB": 0, "highest_filled_orbital": {"eV": -0.22, "percent_on_the_guest": 0}, "lowest_empty_orbital": {"eV": 2.29, "percent_on_the_guest": 2}}}}}, "structure": {"host": {"relaxed_in": "r²SCAN+rVV10", "relaxed_by": "our DFT code", "cell": {"a": 4.019, "c": 25.252}, "sites": [["In", "3a", 0, 0, 0], ["In", "3a", 0, 0, 0.1103], ["Se", "3a", 0, 0, 0.2832], ["Se", "3a", 0, 0, 0.4938]], "starting_structure": "a calculated one from the Materials Project"}, "defect_in_r²SCAN+rVV10": {"supercell_vectors_Å": [[-8.038, 2.32, -8.417], [-2.01, -8.122, -8.417], [-10.048, 1.16, 8.417]], "the_16_nearest_atoms_from_the_guest_by_charge_Å": {"+1": [["Se", -1.92, 1.11, -1.58], ["Se", 0.05, -2.32, -1.55], ["Se", -1.89, -1.15, 1.7], ["Se", 2.04, 1.11, -1.55], ["Se", 0.04, 2.21, 1.71], ["Se", 1.99, -1.17, 1.69], ["In", 0.06, -0.04, 3.15], ["In", 0.07, 2.32, -2.86], ["In", -1.99, -1.23, -2.86], ["In", 2.09, -1.21, -2.85], ["Se", 0.06, 4.57, -1.48], ["Se", -3.94, -2.34, -1.48], ["Se", -3.98, 2.28, 1.59], ["Se", 4.05, -2.35, -1.49], ["In", -2.01, 3.45, 2.88], ["In", -3.98, -0.02, 2.89]]}}}, "notes": {"on all the methods": ["Charges from +1 to −1 were calculated, in a supercell of 48 atoms whose images lie 11.9 Å apart. There, at one mean-value k-point, away from Γ, VASP relaxed 43 defect structures with PBEsol, and then, with r²SCAN+rVV10, the best at each charge that the defect held. A relaxation stops, often at its first step in the second functional, once it is predicted to gain under 4 meV more in the first or 8 meV in the second (16 after its first step), and that gain is counted. One that runs out of steps may have up to 50 meV left. The size correction (after Kumagai and Oba) uses a static permittivity of 7.6 to 10.7 by axis. Of the structures in PBEsol, 24 began from random places, at a charge of +1. An earlier best structure at each such charge was also relaxed further in PBEsol, towards a tolerance of 0.2 meV. Where PBEsol left other forms near the best there, the lowest few were relaxed in r²SCAN+rVV10 too. Last, two in PBEsol began from the best structure of a nearby charge. That stage found no clearly lower state that is counted.", "Only its likeliest places and some random ones were calculated, so a lower one may have been missed.", "A guest that takes a host atom's site, and leaves that atom between the others, can count as this defect too, but the search often misses such forms. The values aren't compared with those of the two as separate defects, which may cost less.", "Only the nearest neighbours are listed, so longer bonds may be left out.", "Every value leaves out spin–orbit coupling, which in r²SCAN+rVV10 narrows the host's gap by 0.02 eV (3%).", "The host was relaxed with its symmetry kept. On a coarser k-mesh that both codes took, VASP's gap with the supercell's PAW files differs from our DFT code's in HSE06 by −0.017 eV (−1.5%), and in DD-RSH-CAM by −0.008 eV (−0.5%).", "DD-RSH-CAM's share of exact exchange comes from the electronic permittivity in r²SCAN, and wasn't made self-consistent. Fitted to the screening in the random-phase approximation on r²SCAN's bands, its inverse range is 1.18 Å⁻¹.", "The search can still miss a lower structure. In 91 settled defects of a random sample, twelve further random starting structures at each charge that they held lowered the least energy at some Fermi level by over 0.1 eV in 11, in r²SCAN's first supercell. The median of those falls was 0.4 eV (17% of the gap), and the largest 1.9 eV. Counting unstable charges too, 27 of 424 states fell by over 0.1 eV. This record's search had one more round than was tested there, and how often that still misses a structure wasn't measured.", "To scale any error here, 0.1 eV is 8.7% of this crystal's gap in HSE06. The tests and other runs of ours that the methods' notes cite mostly used earlier builds of the programs."], "on r²SCAN+rVV10": ["Aligned by the mean electrostatic potential, HSE06's valence-band top lies 0.20 eV below r²SCAN+rVV10's, and its conduction-band bottom 0.17 eV above r²SCAN+rVV10's, whose gap is 0.79 eV with the supercell's settings. Unless it is said below, a deep level stays put while those edges move, so its depth changes by that edge's shift.", "With r²SCAN+rVV10, VASP also relaxed the states that are stable or nearly so in a larger supercell, of 128 atoms whose images lie 16.1 Å apart, and corrected them likewise. That changed their energies by 0.00 eV at +1. In that cell they and the perfect crystal were last relaxed with four k-points in place of one, which by itself changed their energies by up to 0.01 eV. The results include those changes, while the structures are the first cell's. Any other charge takes the change of the nearest one that was repeated. Counting from the valence-band top, the first cell alone gave (+1/0) shallow, about 0.019 eV from the conduction-band bottom by a hydrogen-like model.", "The level (+1/0) is shallow: no deeper state of its electron was found by a search that began in PBEsol, and a hydrogen-like model with a calculated band mass of 0.13 free-electron masses binds it by roughly 0.019 eV.", "At a charge of +1, it has 6 Se at 2.72 to 2.86 Å and 1 In at 3.15 Å.", "From its element at 0 K, whatever else that would form, it costs 1.49 eV less.", "With the Fermi level at the valence-band top, the formation energy is 3.63 eV at a charge of −1. By these runs that charge is never stable, and in a larger cell the defect may not keep it.", "With the Fermi level less than 0.48 eV above the valence-band top its energy is below zero, so it would form until it had pushed the Fermi level back.", "The chemical potentials rest on energies at 0 K in r²SCAN+rVV10, by our DFT code, of the elements, the host and any competing phases, each relaxed within its symmetry and searched for lower magnetic states in small cells. Those phases were picked from lists of known and predicted crystals by earlier calculations and learned potentials' estimates, so one may have been missed. Unmeasured cells that seem to be only the host with a little of the guest weren't counted."], "on HSE06": ["Our DFT code then relaxed the perfect cell and five of the defect's structures in HSE06, on the same lattice but without dispersion forces. The perfect cell's atoms moved by up to 0.02 Å, which gained 0.04 eV, and the defect's structures were given the same moves beforehand. The valence-band top and the gap of 1.15 eV are HSE06's by our DFT code for the crystal's own cell, whose atoms were relaxed likewise, but on a k-mesh and with its symmetry kept. That narrowed the gap by 0.01 eV.", "At each structure's end our DFT code searched for a lower electronic state, with the net spin free. The atoms were held in that search, so it can miss a state that is lower only once they have moved. For the states that count it found none more than 0.03 eV lower.", "At a charge of 0 the defect was also relaxed from the structure and spin that it has in DD-RSH-CAM, which gave the state that counts, whose gain on relaxing is from there.", "With r²SCAN+rVV10, VASP also relaxed the states that are stable or nearly so in a larger supercell, of 128 atoms whose images lie 16.1 Å apart, and corrected them likewise. That changed their energies by 0.00 eV at +1. In that cell they and the perfect crystal were last relaxed with four k-points in place of one, which by itself changed their energies by up to 0.01 eV. HSE06 wasn't run in that cell, and its energies at those charges are given the same changes. Any other charge takes the change of the nearest one that was repeated.", "As the Fermi level rises through the gap, the defect's charge goes from +1 to 0. (+1/0) is shallow: no deeper state of its electron was found, and a hydrogen-like model with a calculated band mass of 0.13 free-electron masses binds it by roughly 0.019 eV. No negative state was found to be stable in the gap.", "Counting from the valence-band top, the study from r²SCAN+rVV10's energies, in HSE06's gap of 1.16 eV on r²SCAN's structure, has (+1/0) shallow, about 0.019 eV from the conduction-band bottom by a hydrogen-like model.", "At a charge of +1, it has 6 Se at 2.73 to 2.88 Å and 1 In at 3.15 Å.", "The defect's own relaxation in HSE06 gained 0.00 eV at +1, 0.03 eV at 0 and 0.01 eV at −1.", "A shallow level's depth isn't the hybrid's own, since the model takes the mass and permittivity that the study in r²SCAN used."], "on DD-RSH-CAM": ["Our DFT code then relaxed the perfect cell and four of the defect's structures in DD-RSH-CAM, on the same lattice but without dispersion forces. The perfect cell's atoms moved by up to 0.01 Å, which gained 0.04 eV, and the defect's structures were given the same moves beforehand. The valence-band top and the gap of 1.45 eV are DD-RSH-CAM's by our DFT code for the crystal's own cell, whose atoms were relaxed likewise, but on a k-mesh and with its symmetry kept. That narrowed the gap by 0.03 eV. DD-RSH-CAM's share of exact exchange falls from 100% at short range to 14% at long range, which is the inverse of the crystal's electronic permittivity, and is half way between at 0.4 Å.", "At each structure's end our DFT code searched for a lower electronic state, with the net spin free. The atoms were held in that search, so it can miss a state that is lower only once they have moved. For the states that count it found none more than 0.03 eV lower.", "With r²SCAN+rVV10, VASP also relaxed the states that are stable or nearly so in a larger supercell, of 128 atoms whose images lie 16.1 Å apart, and corrected them likewise. That changed their energies by 0.00 eV at +1. In that cell they and the perfect crystal were last relaxed with four k-points in place of one, which by itself changed their energies by up to 0.01 eV. DD-RSH-CAM wasn't run in that cell, and its energies at those charges are given the same changes. Any other charge takes the change of the nearest one that was repeated.", "As the Fermi level rises through the gap, the defect's charge goes from +1 to 0. (+1/0) is shallow: no deeper state of its electron was found, and a hydrogen-like model with a calculated band mass of 0.13 free-electron masses binds it by roughly 0.019 eV. No negative state was found to be stable in the gap.", "Counting from the valence-band top, the study from r²SCAN+rVV10's energies, in HSE06's gap of 1.2 eV, has (+1/0) shallow, about 0.019 eV from the conduction-band bottom by a hydrogen-like model.", "At a charge of +1, it has 6 Se at 2.73 to 2.87 Å and 1 In at 3.14 Å.", "The defect's own relaxation in DD-RSH-CAM gained 0.00 eV at +1, 0.09 eV at 0 and 0.01 eV at −1.", "A shallow level's depth isn't the hybrid's own, since the model takes the mass and permittivity that the study in r²SCAN used."]}, "run_times": ["HSE06 single point, with a search for lower states, in our DFT code (48 atoms): 260 s on 8 vCPUs (AMD EPYC).", "HSE06 relaxation, with a search for lower states, in our DFT code, 6 runs (48 to 49 atoms): 256 to 2,097 s each on 8 vCPUs (AMD EPYC, Intel Xeon).", "HSE06 band edges of the host in our DFT code (4 atoms): 7 s on 16 vCPUs (AMD EPYC).", "HSE06 relaxation of the host's own cell in our DFT code (4 atoms): 19 s on 8 vCPUs (Intel Xeon).", "HSE06 band edges of the host in our DFT code (4 atoms): 14 s on 8 vCPUs (Intel Xeon).", "DD-RSH-CAM single point, with a search for lower states, in our DFT code (48 atoms): 534 s on 8 vCPUs (Intel Xeon).", "DD-RSH-CAM relaxation, with a search for lower states, in our DFT code, 6 runs (48 to 49 atoms): 296 to 3,211 s each on 8 vCPUs (AMD EPYC, Intel Xeon).", "DD-RSH-CAM band edges of the host in our DFT code (4 atoms): 10 s on 16 vCPUs (AMD EPYC).", "DD-RSH-CAM relaxation of the host's own cell in our DFT code (4 atoms): 23 s on 8 vCPUs (Intel Xeon).", "DD-RSH-CAM band edges of the host in our DFT code (4 atoms): 13 s on 8 vCPUs (AMD EPYC).", "HSE06 single point of a reference in our DFT code (1 atoms): 7 s on 8 vCPUs (AMD EPYC).", "r²SCAN+rVV10 single point, with a search for lower states, in our DFT code, 2 runs (48 to 49 atoms): 66 to 73 s each on 8 vCPUs (AMD EPYC, Intel Xeon).", "r²SCAN+rVV10 single point of a reference in our DFT code (1 atoms): 7 s on 8 vCPUs (Intel Xeon)."]}